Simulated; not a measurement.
{"formula": "Hf2NbGa2", "space_group": "P4/mbm", "property": "Bader charges", "method": {"name": "r²SCAN, with Bader's analysis of the density", "program": "our DFT code", "known_error": "In our tests on over 100 crystals, our DFT code's and VASP's mean charges of an element differed by 0.01 e in the median, and by about 0.3 e at most, in perchlorates, where our DFT code's match a calculation with all the electrons."}, "notes": ["A Bader charge is not an oxidation state: in a salt it's usually smaller, and in an alloy it also counts how the atoms share the space.", "Our own script averages the atoms' charges, and gives any maximum of the density on a bond between two like atoms of a non-metal or metalloid to those atoms.", "Electrons between the atoms, as in an electride, count as an atom's unless the density has a maximum there.", "The values leave out spin–orbit coupling."], "caution": "The crystal's structure or ground state is in some doubt; see the notes after the results.", "values": {"mean_charges_e": {"Hf": 1.31, "Nb": 0.22, "Ga": -1.42}, "mean_basin_volumes_Å3": {"Hf": 15.6, "Nb": 20.4, "Ga": 20.1}}, "structure": {"cell": {"a": 7.089, "c": 3.651}, "sites": [["Hf", "4g", 0.1778, 0.6778, 0], ["Nb", "2b", 0, 0, 0.5], ["Ga", "4h", 0.3754, 0.8754, 0.5]], "relaxed_in": "r²SCAN", "starting_structure": "a calculated one from the Alexandria database"}, "ground_state": {"method": "r²SCAN", "program": "our DFT code", "energy_above_hull_meV_per_atom": 57, "magnetic_order": "antiferromagnetic"}, "notes_on_the_results": {"notes": ["The remaining notes are on the crystal's structure and ground state.", "DFT often gives a metal weak moments that the real one lacks, so this one's may not be real."]}, "run_times": {"this_property": ["Our DFT code, r²SCAN single point with Bader charges (20 atoms, 250 k-points, spin-polarised): 71 s on 16 vCPUs (AMD EPYC)."]}}